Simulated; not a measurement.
{"film": "Mo", "face": "Mo(111)", "precursor": "Mo(C6H6)2", "co_reactants": ["O2", "H2"], "abbreviations": {"C6H6": "benzene, C6H6"}, "about": "A calculated cycle of thermal atomic layer deposition (ALD), in growth on one face of the film itself, so it says nothing of nucleation on another material. Its values are calculated, and use a measurement only where they say so. The precursor and the process may never have been tried, and volatility wasn't calculated. * marks an adsorbed species, (g) a gas and (s) a solid. Formulas show which atoms are joined, and no multiple bonds.", "caveat": "In rev-vdW-DF2's tests of this slab with Cl, CO and an adatom, a finer k-mesh than the energies' moved an energy of adsorption by up to 0.03 eV (1.5%), a wider cell (where the site was the same) by 0.010 eV (0.6%), and more held layers by 0.06 eV (3.7%), where the percentages are of those energies' mean size.", "series": ["Thermal ALD on Mo(111) with O2 and then H2, in which the metal's precursor changes", "Thermal ALD on Mo(111) from Mo(C6H6)2, in which the co-reactant changes", "Thermal ALD from Mo(C6H6)2 and O2 and then H2, in which the film or its face changes"], "conditions": "Mo(C6H6)2 at 10 Pa for 2 s, then O2 at 100 Pa for 10 s, then H2 at 100 Pa for 10 s, each followed by 5 s in vacuum.", "method": {"slab": "The slab was cut from the crystal at rev-vdW-DF2's lattice (a = 3.149 Å), and is 9.7 Å thick, with its lowest 50% of atoms held. In rev-vdW-DF2 its surface energy is 8% above that of the lowest face that was tried, (110).", "dft": "Plane-wave PAW DFT in our DFT code. Each adsorbed fragment and each step was calculated alone on a slab about 11 to 14 Å wide. Learned potentials proposed poses and paths, and rev-vdW-DF2 gave the structures and the adsorbates' harmonic vibrations. r²SCAN+rVV10, optB88-vdW and RPBE are single points on those. optB88-vdW is close kin to rev-vdW-DF2, so their agreement shows little. RPBE has no dispersion, and can leave a molecule unbound on those structures, which acts as a false barrier to its landing, so its kinetics means little for bulky precursors.", "network": "The steps were listed by rule: the loss of each ligand, the scissions of small fragments, chosen transfers of H and of ligands, and the ways to volatile products. A step outside that list may be faster. A metal complex or silane that any of our cycles doses is taken only in the pose in which it lands, even where a step makes it on the face. Some have a form that is lower by 0.2 to about 2 eV, so such a step can be far too slow. A larger ligand breaks down only by the one or two routes that a rough search with the learned potential PET-MAD found easiest, and takes H in one order. That choice matters: for one Ru precursor, adding other cycles' carbon fragments cut the growth 7 to 600 times, and the precursor's own deposition thousands of times.", "rates": "Harmonic transition-state theory, on the adsorbates' own modes less a saddle's lowest, with those under 50 cm⁻¹ raised to that, and ideal gases with their full entropy. There's no tunnelling, and equivalent paths count once. Diffusion and a molecule's landing in its adsorbed state are assumed to have no barrier. An atom joins or leaves a solid, with no barrier, as a bare adatom. On a flat face a lone one usually lies well above the solid, so the last ligand may leave more easily at a real step or island. A metal atom can also do so with one of the face's O, as at a kink, and in a further run with one halogen. Either can give etching, which may or may not be real. Where DFT's layers of a compound film's own elements, or of Al or Zn, gather into islands, atoms also pass straight between those and the solids, which can speed etching as well as growth, though a step's values are a lone adatom's. Other atoms first have to leave theirs.", "simulation": "Our own mean-field rate equations, with 15 sites a nm² and nothing fitted to measurements, ran from the clean face for up to 100 cycles. Residues can go on building up for thousands, so even a growth that isn't marked as still changing may later fall, or stop. By-products never return, one with a metal, Si or B but no C or H leaves no faster than its vapour pressure in that functional allows (where it isn't also a reactant, and the calculated solids and 100 Pa of O2 can make it up; RPBE's is often many powers of ten above the others', and can give false etching), and the face keeps its structure. In a cycle, residues stay on top and block the face, and a solid that their chemical potentials favour is only noted. The precursor was also run by itself, on the steps that all its cycles on this face share, and once more with its metal's carbides, nitrides, oxides and phosphides free to grow and one atomic layer of the film within reach. Any carbon of its own can also become graphite, with no barrier, in a third such run, and in no other. In those three its own O, and its N except on a nitride, are crowded as its other fragments are. No other solid has a surface of its own, so the model can miss the growth of an oxide that ends a real window. The cycles ended sooner only where they repeated exactly, or were very slow to integrate. Any others are marked as still changing if their deposit varied by over 5% plus 0.005 atoms a nm² in the last 30, unless they swing. A swing's mean can depend on the time steps. Bare foreign adatoms that are under 1e-20 a site name no solid, unless the face also holds islands of them, or bare carbon chains.", "crowding": "A fragment's binding weakens as in DFT's layers of it, or of one with the same two or more atoms other than H, and steeply beyond the densest, which a small cell can make too sharp for a large ligand. Any other, and NH3, is raised by the layer's spreading pressure times its van der Waals footprint, and if it's volatile by at most its binding. Any attraction in DFT's layers is left out, unless single atoms gather into islands. A gas with a calculated vapour pressure counts as volatile above 1e-4 Pa, a sharp switch that can itself start or stop the growth. Only this cycle's own layers lend their curves, so another cycle on this face may crowd the same fragment differently. A molecule that may lie on top of the layer takes almost no room, so one that evaporates slowly can pile up past a layer. A metal complex's saddle is raised as its reactants are, and any other by the mean of its two sides. There are no hydrogen bonds between unlike species, so NH3 and H2O are hindered too much. In 5678 of our rev-vdW-DF2 calculations of a fragment or a saddle in a layer of another, made after this rule was chosen, the mean rise was 0.52 eV, and 0.80 eV by this rule, whose mean error was 0.50 eV (77% of the rises' mean size). 40% of those layers were of O, CO, Cl or F, and 75% on pure metals. A full layer can jam, since a step's products need their whole size in it, which can give a false lack of growth. Growth can be very sensitive to those sizes: making one residue 7% smaller cut one cycle's a hundredfold, and giving fragments that differ only in H their own sizes, in place of one, moved some onsets by over 200 K, in several functionals alike. The model also assumes that H crowds only H, that bare metal atoms crowd only each other, that a co-reactant's own O, N, halogen, Si, B, Al or Zn species crowd only each other (but for O beside a halide or oxide precursor), and that all the rest crowd each other. In DFT's layers those groups do crowd each other. The assumption stands in for a real layer's defects and for reactions on top of it, so the groups' amounts can add up to more than a real face holds. One further run has a single group. Where a layer was calculated in two cells, and its lone fragment binds more strongly in the wider one than in the narrower, that gain is left out, as is any smaller repulsion. Here an adsorbed metal atom with two or more O and nothing else is crowded as those O are, since by its footprint it would take the place of a layer of O. DFT's few cells of such oxides among O crowd them less than that, so their escape may be underestimated."}, "checks_against_measurements": ["This model missed our pass mark against published processes (70% of each outcome right, and temperatures within 50 K, better than guessing their median and 75% in order). So did an earlier version, whose cases guided its changes. It ran at its own doses, on flat faces, and is fitted to no case, but wasn't built blind to any. Growth counted, self-limited or not, at any temperature that the paper tried, unless one foreign solid stayed favoured. The figures are rev-vdW-DF2's. Its new cases are too few for a pass. Of 6 processes that grew the metal, it grew it in 3, but all of those are just old cases with one more dose. In 6 that grew an oxide or a nitride, it grew no metal, but nothing else either. For 7 precursors, its temperatures of decomposition were a mean 219 K from the published ones (42% of the absolute temperature; +162 K with its sign), or 120 K (23%; +40 K) if their carbon can become graphite, against 85 K for guessing their median. Many of the published ones are only upper bounds, and one is disputed. On the old cases, which are no test of the changes, it grew the metal in 19 of the 24 that did (RPBE in 4, and rev-vdW-DF2 in 2 if every adsorbate crowds every other), and wrongly in 3 of the 11 that didn't. It was off by 78 K (16%; +58 K) in 18 lowest reported temperatures of growth, against 47 K for guessing, and by 267 K (50%; +255 K) in 8 of decomposition, or 126 K (24%; +37 K) with graphite, against 86 K. Temperatures outside 50 to 650 °C count as those ends, and without graphite 9 of the 15 precursors didn't decompose below 650 °C. Most of the processes that grew the metal burn the ligands of Ru, Rh or Ir, and none confirms the model's growth from a chloride, or of a silicide or an aluminide.", "The model also missed our pass mark on published processes for Co, Cu, Ni, Pt, W and four nitrides, with no silicide or aluminide among them. They were listed beforehand, but the model was then changed after runs on closely related cycles, and a few weren't calculated. In rev-vdW-DF2 it grew the metal in 13 of 15 that did (7 if every adsorbate crowds every other, and 4 in RPBE), though two of those were only a Cu precursor's own decomposition. The count stayed at 13 until more of nitrogen's steps were added, which made it 14, but that came after these results had been seen, so the gain is no test. It grew the metal in just 2 of 12 more that had been set aside as poorer tests. It grew a conducting nitride in 2 of 10 that did, and only from 450 °C. Of 28 that gave an oxide, another nitride or nothing, it wrongly grew the conductor in 11 (4 with that crowding), and nothing in 14. With O₂ or O₃ as the only co-reactant, all 12 processes of Co, Cu, Ni and W really gave oxides, but it gave the metal in 7. It was off by a mean 122 K (23% of the absolute temperature; +89 K with its sign) in 11 lowest reported temperatures of growth, most of all on the nitrides, against 79 K for guessing their median. In 11 temperatures of decomposition, many only bounds and none on Cu or Ni, it was off by 264 K (51%; +264 K), or 135 K (26%; +84 K) with graphite, against 66 K. Those figures count as 650 °C the 2 that didn't grow below that, and the 7 that didn't decompose (1 with graphite).", "Against the tabulated enthalpies of 26 whole reactions of 12 precursors (halides, carbonyls and RuO₄), for each molecule of precursor, the mean absolute error was 1.57 eV (47% of the mean size) in rev-vdW-DF2, 1.59 (47%) in r²SCAN+rVV10, 1.94 (57%) in optB88-vdW and 1.76 (52%) in RPBE. Every one was too far uphill in every method, so the methods' spread doesn't show this error. VASP repeated three of them in all but RPBE, and was a further 0.05 to 0.36 eV uphill (2% to 13% of the error). In rev-vdW-DF2, 93 differences between them of over 0.3 eV (5.1 on average) were 15% off, and 95% had the right sign. So rev-vdW-DF2 missed our pass mark (0.5 eV and 15%). For 3 that burn two precursors' ligands, the mean absolute error was 5.53 eV (8.9% of the mean size) in rev-vdW-DF2, 4.46 (7.1%) in r²SCAN+rVV10, 5.67 (9.1%) in optB88-vdW and 4.88 (7.8%) in RPBE. So rev-vdW-DF2 missed our pass mark (the same).", "Against 15 barriers of small molecules on Ru, Rh, Ir and NiAl, derived from measurements (three are those of functionals that match molecular beams, one of them RPBE), the mean absolute error was 0.41 eV (46% of the mean size) in rev-vdW-DF2, 0.50 (55%) in r²SCAN+rVV10, 0.35 (39%) in optB88-vdW and 0.16 (18%) in RPBE. On average rev-vdW-DF2 put the 7 from the gas 0.56 eV (77%) too low, the 5 splittings on the surface 0.29 eV (31%) too low and the 3 recombinations 0.28 eV (22%) too high. In rev-vdW-DF2, 29 differences between them of over 0.2 eV (0.87 on average) were 58% off, and 86% had the right sign. So rev-vdW-DF2 missed our pass mark (0.2 eV and 25%, with differences under 50% off and 85% right in sign). RPBE met it. Trends between faces are barely tested. No measured case had a halogen, a precursor or a large ligand, or was on Mo or a silicide.", "Against 9 binding energies of H, O and small molecules on Ru, Rh and Ir, derived from measurements, the mean absolute error was 0.33 eV (29% of the mean size) in rev-vdW-DF2, 0.49 (43%) in r²SCAN+rVV10, 0.33 (29%) in optB88-vdW and 0.29 (25%) in RPBE. In rev-vdW-DF2, all of them were too strong. RPBE's error is mostly that of NH₃ and two alkanes, which it binds too weakly or not at all. In rev-vdW-DF2, 7 differences between them of over 0.2 eV (0.61 on average) were 25% off, and 100% had the right sign. So rev-vdW-DF2 missed our pass mark (0.2 eV and 25%, with differences under 50% off and 85% right in sign). Trends between faces are barely tested. No measured case had a halogen, a precursor or a large ligand, or was on Mo or a compound."], "this_network": {"fragments": 67, "steps": {"with a saddle": 118, "with no saddle on their lowest proposed path": 2, "with an estimated top": 2, "dropped, since a fragment of theirs falls apart by itself": 1}, "layers": 11}, "how_steps_are_given": "Each functional's list is the reaction energy and the barrier (electronic, in eV), and log10 of the rate constant per second at 200, 300 and 400 °C. All are for the bare face, and count from reactants that lie apart, so crowding changes them. A rate is the constant times each reactant's coverage, and a landing's is for one site at its dose's pressure. The bonds and the prefactor are rev-vdW-DF2's, and the prefactor goes with the electronic barrier at 300 °C. The lists of fastest steps rank only scissions, chosen transfers and desorption, and not additions or most other reverse steps, which may be faster.", "cycle": {"simulation": "rev-vdW-DF2's at 350 °C", "outcome": "self-limited growth", "its last cycle's balance for each Mo atom, to two figures, without traces but with side reactions, which an endless supply of gas can make huge": "Mo(C6H6)2(g) + 5.2 H2(g) + 17 O2(g) → Mo(s) + 0.046 C6H6(g) + 11 CO2(g) + 0.94 CO(g) + 11 H2O(g)", "route": "One closed route along that cycle's net flows, for one unit of Mo. Others run beside it, so its net reaction needn't be the balance. On balance this route takes up no H2.", "net": {"reaction": "Mo(C6H6)2(g) + 15 O2(g) → Mo(s) + 12 CO2(g) + 6 H2O(g)", "electronic energy, and free energy at 200, 300 and 400 °C with each gas at 1 bar, in eV": {"rev-vdW-DF2": [-63.16, -63.91, -64.16, -64.43], "r²SCAN+rVV10": [-62.62, -63.38, -63.63, -63.89], "optB88-vdW": [-63.22, -63.97, -64.23, -64.49], "RPBE": [-62.42, -63.18, -63.43, -63.7]}, "agreement": "The functionals agree on the sign at 300 °C, where they differ by up to 0.80 eV, or 1% of its mean size.", "by_other_methods": {"about": "Enthalpy at 298 K, partly from measurement. The gases and the solid's free atoms are in each method, in Gaussians, with rev-vdW-DF2's vibrations. The atoms condense by their elements' measured enthalpies of sublimation (CRC Handbook, 2000), and a compound forms from its elements in rev-vdW-DF2. It has no spin–orbit coupling, whose lowering of a heavy atom would put deposition further downhill. No rate or simulation uses it. Against the tabulated enthalpies of 12 reductions of gaseous halides and oxides by H₂, the mean absolute error was 0.46 eV (20% of the mean size) in ωB97M-V, 0.55 (23%) in ωB97M(2) and 0.35 (15%) in CCSD(T). So ωB97M-V missed our pass mark (0.5 eV and 15%). On the 26 reactions by which the slabs' methods were checked, the mean absolute error was 0.72 eV (21% of the mean size) in ωB97M-V, 0.85 (25%) in ωB97M(2) and 0.32 (9.4%) in CCSD(T). On the 3 that burn ligands, the mean absolute error was 1.68 eV (2.7% of the mean size) in ωB97M-V, 1.68 (2.7%) in ωB97M(2) and 0.32 (2.1%) in CCSD(T) (on the 1 that gave a value). No scored case had Rh or Ir.", "enthalpy_at_25_°C_eV": {"CCSD(T)": -67.06, "ωB97M-V": -66.31, "ωB97M(2)": -65.85}}}, "doses": [{"dose": "Mo(C6H6)2", "sum": "Mo(C6H6)2(g) → Mo(s) + 6 H2(g) + 6 C2*", "steps": [{"step": "Mo(C6H6)2(g) → Mo(C6H6)2*", "rev-vdW-DF2": [-1.42, 0.0, 3.7, 3.7, 3.6], "r²SCAN+rVV10": [-1.73, 0.0, 3.7, 3.7, 3.6], "optB88-vdW": [-1.37, 0.0, 3.7, 3.7, 3.6], "RPBE": [0.3, 0.3, -2.8, -2.2, -1.8]}, {"step": "Mo(C6H6)2* → Mo(cyclo[CCHCHCHCHCH])(C6H6)* + H*", "rev-vdW-DF2": [-3.91, 0.54, 8.9, 9.8, 10.3], "r²SCAN+rVV10": [-4.18, 0.61, 8.2, 9.1, 9.8], "optB88-vdW": [-3.75, 0.56, 8.7, 9.6, 10.2], "RPBE": [-2.92, 0.63, 8.0, 9.0, 9.7], "bonds_at_the_saddle": "C–H 1.66 Å", "log10_prefactor": 14.5}, {"step": "Mo(cyclo[CCHCHCHCHCH])(C6H6)* → Mo(C6H6)* + cyclo[CCHCHCHCHCH]*", "rev-vdW-DF2": [-0.22, 0.19, 11.1, 11.4, 11.5], "r²SCAN+rVV10": [-0.32, 0.11, 11.9, 12.0, 12.1], "optB88-vdW": [-0.17, 0.35, 9.5, 10.0, 10.4], "RPBE": [-0.56, 0.38, 9.1, 9.7, 10.1], "bonds_at_the_saddle": "Mo–C 3.35 Å", "log10_prefactor": 13.0}, {"step": "Mo(C6H6)* → Mo(cyclo[CCHCHCHCHCH])* + H*", "rev-vdW-DF2": [-0.16, 0.82, 5.8, 6.9, 7.8], "r²SCAN+rVV10": [-0.26, 0.86, 5.3, 6.6, 7.5], "optB88-vdW": [-0.06, 0.94, 4.6, 5.9, 6.9], "RPBE": [0.25, 1.28, 0.9, 2.9, 4.3], "bonds_at_the_saddle": "C–H 1.74 Å", "log10_prefactor": 14.1}, {"step": "Mo(cyclo[CCHCHCHCHCH])* → Mo* + cyclo[CCHCHCHCHCH]*", "note": "Its lowest proposed path had no saddle. Any further barrier is the height of a pose on that path over the lowest one.", "rev-vdW-DF2": [0.67, 3.1, 5.1, 6.6], "r²SCAN+rVV10": [0.7, 1.19, 2.4, 4.5, 6.1], "optB88-vdW": [0.7, 1.16, 2.6, 4.8, 6.3], "RPBE": [0.77, 1.26, 1.6, 3.9, 5.5], "log10_prefactor": 15.0}, {"step": "cyclo[CCHCHCHCHCH]* → CHCHCHCHCCH*", "times": "2", "rev-vdW-DF2": [-0.45, 0.55, 7.7, 8.7, 9.4], "r²SCAN+rVV10": [-0.5, 0.58, 7.4, 8.4, 9.2], "optB88-vdW": [-0.41, 0.58, 7.4, 8.4, 9.2], "RPBE": [-0.4, 0.6, 7.3, 8.3, 9.1], "bonds_at_the_saddle": "C–C 2.07 Å", "log10_prefactor": 13.6}, {"step": "CHCHCHCHCCH* → CHCCHCHCCH* + H*", "times": "2", "rev-vdW-DF2": [-1.06, 0.15, 13.0, 13.0, 13.0], "r²SCAN+rVV10": [-1.14, 0.17, 12.8, 12.8, 12.8], "optB88-vdW": [-0.9, 0.35, 10.9, 11.2, 11.5], "RPBE": [-0.81, 0.44, 9.9, 10.4, 10.8], "bonds_at_the_saddle": "C–H 1.43 Å", "log10_prefactor": 14.3}, {"step": "CHCCHCHCCH* → CHCCHCHCC* + H*", "times": "2", "rev-vdW-DF2": [-0.26, 0.56, 8.4, 9.2, 9.9], "r²SCAN+rVV10": [-0.31, 0.57, 8.2, 9.1, 9.8], "optB88-vdW": [-0.26, 0.59, 8.0, 8.9, 9.6], "RPBE": [-0.29, 0.56, 8.3, 9.2, 9.8], "bonds_at_the_saddle": "C–H 1.54 Å", "log10_prefactor": 14.1}, {"step": "CHCCHCHCC* → CCCHCHCC* + H*", "times": "2", "rev-vdW-DF2": [-0.22, 0.54, 8.5, 9.3, 10.0], "r²SCAN+rVV10": [-0.27, 0.54, 8.5, 9.4, 10.0], "optB88-vdW": [-0.22, 0.58, 8.1, 9.0, 9.7], "RPBE": [-0.25, 0.55, 8.4, 9.3, 9.9], "bonds_at_the_saddle": "C–H 1.52 Å", "log10_prefactor": 14.1}, {"step": "CCCHCHCC* → CHCHCC* + C2*", "times": "2", "rev-vdW-DF2": [-0.01, 1.27, 0.2, 2.4, 4.1], "r²SCAN+rVV10": [-0.14, 1.25, 0.3, 2.6, 4.2], "optB88-vdW": [0.0, 1.31, -0.3, 2.0, 3.7], "RPBE": [-0.04, 1.34, -0.6, 1.8, 3.5], "bonds_at_the_saddle": "C–C 1.68 Å", "log10_prefactor": 13.6}, {"step": "CHCHCC* → C2H2* + C2*", "times": "2", "rev-vdW-DF2": [-0.66, 0.55, 7.6, 8.5, 9.2], "r²SCAN+rVV10": [-0.75, 0.56, 7.5, 8.5, 9.2], "optB88-vdW": [-0.54, 0.57, 7.4, 8.4, 9.1], "RPBE": [-0.45, 0.58, 7.3, 8.3, 9.0], "bonds_at_the_saddle": "C–C 1.86 Å", "log10_prefactor": 13.4}, {"step": "C2H2* → CHC* + H*", "times": "2", "rev-vdW-DF2": [-0.32, 0.51, 8.8, 9.6, 10.2], "r²SCAN+rVV10": [-0.39, 0.51, 8.8, 9.6, 10.1], "optB88-vdW": [-0.33, 0.54, 8.4, 9.3, 9.9], "RPBE": [-0.34, 0.52, 8.7, 9.5, 10.1], "bonds_at_the_saddle": "C–H 1.56 Å", "log10_prefactor": 14.1}, {"step": "CHC* → C2* + H*", "times": "2", "rev-vdW-DF2": [-0.3, 0.45, 9.4, 10.1, 10.6], "r²SCAN+rVV10": [-0.37, 0.44, 9.4, 10.1, 10.6], "optB88-vdW": [-0.32, 0.48, 9.1, 9.8, 10.3], "RPBE": [-0.32, 0.45, 9.3, 10.0, 10.5], "bonds_at_the_saddle": "C–H 1.50 Å", "log10_prefactor": 14.0}, {"step": "2 H* → H2*", "times": "6", "rev-vdW-DF2": [0.9, 1.0, 2.9, 4.7, 6.0], "r²SCAN+rVV10": [1.05, 1.12, 1.6, 3.7, 5.1], "optB88-vdW": [0.91, 1.03, 2.6, 4.5, 5.8], "RPBE": [0.9, 1.0, 2.9, 4.7, 6.0], "bonds_at_the_saddle": "H–H 1.21 Å", "log10_prefactor": 13.5}, {"step": "H2* → H2(g)", "times": "6", "rev-vdW-DF2": [0.22, 0.22, 12.4, 12.7, 12.9], "r²SCAN+rVV10": [0.3, 0.3, 11.6, 12.0, 12.3], "optB88-vdW": [0.19, 0.19, 12.8, 13.0, 13.1], "RPBE": [0.03, 0.03, 13.0, 13.1, 13.1], "log10_prefactor": 14.7}, {"step": "Mo* → Mo(s)", "reaction_energy_eV": {"rev-vdW-DF2": -0.21, "r²SCAN+rVV10": -0.24, "optB88-vdW": -0.19, "RPBE": -0.17}}]}, {"dose": "O2", "sum": "15 O2(g) + 6 C2* → 12 CO2(g) + 6 O*", "steps": [{"step": "O2(g) → 2 O*", "times": "15", "note": "No minimum was found for O2*, whose pieces stand for it.", "rev-vdW-DF2": [-7.51, 0.0, 5.2, 5.1, 5.1], "r²SCAN+rVV10": [-7.72, 0.0, 5.2, 5.1, 5.1], "optB88-vdW": [-7.55, 0.0, 5.2, 5.1, 5.1], "RPBE": [-6.36, 0.0, 5.2, 5.1, 5.1]}, {"step": "C2* + O* → CCO*", "times": "6", "rev-vdW-DF2": [1.1, 1.76, -5.7, -2.5, -0.2], "r²SCAN+rVV10": [1.18, 1.82, -6.4, -3.0, -0.7], "optB88-vdW": [1.12, 1.76, -5.7, -2.5, -0.2], "RPBE": [0.87, 1.62, -4.3, -1.2, 0.9], "bonds_at_the_saddle": "C–O 1.70 Å", "log10_prefactor": 13.0}, {"step": "CCO* → CO* + C*", "times": "6", "rev-vdW-DF2": [0.58, 0.72, 5.8, 7.1, 8.0], "r²SCAN+rVV10": [0.63, 0.75, 5.5, 6.9, 7.8], "optB88-vdW": [0.54, 0.69, 6.2, 7.4, 8.3], "RPBE": [0.52, 0.65, 6.6, 7.7, 8.6], "bonds_at_the_saddle": "C–C 2.15 Å", "log10_prefactor": 13.5}, {"step": "C* + O* → CO*", "times": "6", "rev-vdW-DF2": [0.9, 1.55, -2.9, -0.1, 1.9], "r²SCAN+rVV10": [0.99, 1.65, -4.0, -1.0, 1.2], "optB88-vdW": [0.9, 1.55, -3.0, -0.1, 1.9], "RPBE": [0.62, 1.44, -1.8, 0.8, 2.7], "bonds_at_the_saddle": "C–O 1.76 Å", "log10_prefactor": 13.5}, {"step": "CO* + O* → CO2*", "times": "12", "rev-vdW-DF2": [0.59, 1.16, 0.4, 2.6, 4.1], "r²SCAN+rVV10": [0.58, 1.12, 0.9, 2.9, 4.4], "optB88-vdW": [0.52, 1.18, 0.2, 2.4, 4.0], "RPBE": [0.25, 1.17, 0.3, 2.5, 4.0], "bonds_at_the_saddle": "O–C 1.57 Å", "log10_prefactor": 12.8}, {"step": "CO2* → CO2(g)", "times": "12", "rev-vdW-DF2": [2.0, 2.0, -4.9, -1.3, 1.3], "r²SCAN+rVV10": [2.23, 2.23, -7.4, -3.3, -0.4], "optB88-vdW": [2.03, 2.03, -5.2, -1.5, 1.1], "RPBE": [1.29, 1.29, 2.6, 5.0, 6.6], "log10_prefactor": 16.4}]}, {"dose": "H2", "sum": "6 H2(g) + 6 O* → 6 H2O(g)", "steps": [{"step": "H2(g) → H2*", "times": "6", "rev-vdW-DF2": [-0.22, 0.0, 5.8, 5.7, 5.7], "r²SCAN+rVV10": [-0.3, 0.0, 5.8, 5.7, 5.7], "optB88-vdW": [-0.19, 0.0, 5.8, 5.7, 5.6], "RPBE": [-0.03, 0.0, 4.2, 4.3, 4.4]}, {"step": "H2* → 2 H*", "times": "6", "rev-vdW-DF2": [-0.9, 0.1, 12.6, 12.6, 12.7], "r²SCAN+rVV10": [-1.05, 0.07, 12.9, 12.9, 12.9], "optB88-vdW": [-0.91, 0.12, 12.4, 12.5, 12.5], "RPBE": [-0.9, 0.1, 12.6, 12.6, 12.7], "bonds_at_the_saddle": "H–H 1.21 Å", "log10_prefactor": 13.5}, {"step": "H* + O* → OH*", "times": "12", "rev-vdW-DF2": [0.62, 1.49, -1.9, 0.8, 2.7], "r²SCAN+rVV10": [0.64, 1.62, -3.3, -0.3, 1.7], "optB88-vdW": [0.6, 1.54, -2.4, 0.4, 2.3], "RPBE": [0.4, 1.41, -1.1, 1.5, 3.3], "bonds_at_the_saddle": "O–H 1.35 Å", "log10_prefactor": 13.9}, {"step": "2 OH* → H2O* + O*", "times": "6", "rev-vdW-DF2": [0.44, 0.44, 8.8, 9.7, 10.4], "r²SCAN+rVV10": [0.56, 0.56, 7.6, 8.7, 9.5], "optB88-vdW": [0.51, 0.51, 8.1, 9.1, 9.9], "RPBE": [0.54, 0.54, 7.8, 8.9, 9.7], "bonds_at_the_saddle": "O–H 1.13 Å, H–O 1.32 Å", "log10_prefactor": 13.6}, {"step": "H2O* → H2O(g)", "times": "6", "rev-vdW-DF2": [0.77, 0.77, 7.4, 8.6, 9.5], "r²SCAN+rVV10": [0.89, 0.89, 6.1, 7.6, 8.6], "optB88-vdW": [0.77, 0.77, 7.4, 8.7, 9.5], "RPBE": [0.41, 0.41, 11.2, 11.8, 12.2], "log10_prefactor": 15.4}]}]}, "competing_reactions": {"fastest_steps_of_each_reactant_and_ligand": {"Mo(C6H6)2*": [{"step": "Mo(C6H6)2* → Mo(cyclo[CCHCHCHCHCH])(C6H6)* + H*", "values": "as above"}, {"step": "Mo(C6H6)2* + O* → Mo(cyclo[CCHCHCHCHCH])(C6H6)* + OH*", "rev-vdW-DF2": [-3.29, 0.87, 4.8, 6.2, 7.2], "r²SCAN+rVV10": [-3.54, 0.88, 4.7, 6.1, 7.1], "optB88-vdW": [-3.15, 0.91, 4.3, 5.8, 6.8], "RPBE": [-2.52, 0.86, 4.8, 6.2, 7.2], "bonds_at_the_saddle": "C–H 1.42 Å, H–O 1.22 Å", "log10_prefactor": 13.8}, {"step": "Mo(C6H6)2* + O* → Mo(C6H6)* + cyclo[CH(O)CHCHCHCHCH]*", "note": "Its top isn't a converged saddle, but is held where a learned potential's was.", "rev-vdW-DF2": [-3.04, 0.81, 3.8, 5.3, 6.3], "r²SCAN+rVV10": [-3.33, 0.85, 3.4, 5.0, 6.0], "optB88-vdW": [-2.92, 0.78, 4.1, 5.6, 6.6], "RPBE": [-2.57, 0.72, 4.7, 6.0, 7.0], "log10_prefactor": 12.4}, {"step": "Mo(C6H6)2* → Mo(C6H6)2(g)", "rev-vdW-DF2": [1.42, 1.42, 1.2, 3.9, 5.7], "r²SCAN+rVV10": [1.73, 1.73, -2.1, 1.1, 3.3], "optB88-vdW": [1.37, 1.37, 1.7, 4.3, 6.0], "RPBE": [-0.3, 0.0, 13.0, 13.1, 13.1], "log10_prefactor": 16.3}], "H2*": [{"step": "H2* → H2(g)", "values": "as above"}, {"step": "H2* → 2 H*", "values": "as above"}], "C6H6*": [{"step": "C6H6* → cyclo[CCHCHCHCHCH]* + H*", "rev-vdW-DF2": [0.07, 1.04, 3.4, 5.2, 6.5], "r²SCAN+rVV10": [-0.01, 1.14, 2.3, 4.3, 5.7], "optB88-vdW": [0.16, 0.98, 4.1, 5.7, 6.9], "RPBE": [0.18, 1.01, 3.7, 5.5, 6.7], "bonds_at_the_saddle": "C–H 1.78 Å", "log10_prefactor": 14.3}, {"step": "C6H6* + O* → cyclo[CCHCHCHCHCH]* + OH*", "rev-vdW-DF2": [0.69, 1.23, 0.8, 2.9, 4.4], "r²SCAN+rVV10": [0.63, 1.29, 0.2, 2.3, 3.9], "optB88-vdW": [0.76, 1.25, 0.5, 2.7, 4.1], "RPBE": [0.58, 1.18, 1.4, 3.3, 4.7], "bonds_at_the_saddle": "C–H 1.44 Å, H–O 1.22 Å", "log10_prefactor": 13.7}, {"step": "C6H6* → C6H6(g)", "rev-vdW-DF2": [1.95, 1.95, -4.7, -1.0, 1.5], "r²SCAN+rVV10": [2.27, 2.27, -8.1, -3.8, -0.8], "optB88-vdW": [1.79, 1.79, -3.0, 0.4, 2.8], "RPBE": [0.43, 0.43, 11.5, 12.4, 13.0], "log10_prefactor": 16.2}]}, "the_precursor_alone": {"about": "One dose and purge of the precursor on the clean face at 400 °C, in rev-vdW-DF2's simulation.", "gases_given_off_less_taken_up_per_nm2": {"H2(g)": 6.0, "Mo(C6H6)2(g)": -1.0}, "left_on_each_nm2": {"C2*": 5.8, "Mo*": 0.97, "CCCHCHCC*": 0.084}, "one_of_its_routes": "Mo(C6H6)2(g) → Mo(s) + 6 H2(g) + 6 C2*", "steps": [{"step": "Mo(C6H6)2(g) → Mo(C6H6)2*", "values": "as above"}, {"step": "Mo(C6H6)2* → Mo(cyclo[CCHCHCHCHCH])(C6H6)* + H*", "values": "as above"}, {"step": "Mo(cyclo[CCHCHCHCHCH])(C6H6)* → Mo(C6H6)* + cyclo[CCHCHCHCHCH]*", "values": "as above"}, {"step": "Mo(C6H6)* → Mo(cyclo[CCHCHCHCHCH])* + H*", "values": "as above"}, {"step": "Mo(cyclo[CCHCHCHCHCH])* → Mo* + cyclo[CCHCHCHCHCH]*", "values": "as above"}, {"step": "cyclo[CCHCHCHCHCH]* → CHCHCHCHCCH*", "times": "2", "values": "as above"}, {"step": "CHCHCHCHCCH* → CHCCHCHCCH* + H*", "times": "2", "values": "as above"}, {"step": "CHCCHCHCCH* → CHCCHCHCC* + H*", "times": "2", "values": "as above"}, {"step": "CHCCHCHCC* → CCCHCHCC* + H*", "times": "2", "values": "as above"}, {"step": "CCCHCHCC* → CHCHCC* + C2*", "times": "2", "values": "as above"}, {"step": "CHCHCC* → C2H2* + C2*", "times": "2", "values": "as above"}, {"step": "C2H2* → CHC* + H*", "times": "2", "values": "as above"}, {"step": "CHC* → C2* + H*", "times": "2", "values": "as above"}, {"step": "2 H* → H2*", "times": "6", "values": "as above"}, {"step": "H2* → H2(g)", "times": "6", "values": "as above"}, {"step": "Mo* → Mo(s)", "values": "as above"}]}, "by_thermodynamics": {"about": "Each reactant's most favourable overall reaction by itself or with the film, whatever its rate, among the calculated solids and this network's gases, by rev-vdW-DF2's free energy at 300 °C.", "Mo(C6H6)2": {"reaction": "23 Mo(s) + Mo(C6H6)2(g) → 12 Mo2C(s) + 6 H2(g)", "electronic energy, and free energy at 200, 300 and 400 °C with each gas at 1 bar, in eV": {"rev-vdW-DF2": [-8.55, -12.9, -13.48, -14.09], "r²SCAN+rVV10": [-7.4, -11.75, -12.33, -12.94], "optB88-vdW": [-7.96, -12.31, -12.89, -13.5], "RPBE": [-5.19, -9.54, -10.11, -10.73]}, "agreement": "The functionals agree on the sign at 300 °C, where they differ by up to 3.37 eV, or 28% of its mean size."}, "O2": {"reaction": "Mo(s) + O2(g) → MoO2(s)", "electronic energy, and free energy at 200, 300 and 400 °C with each gas at 1 bar, in eV": {"rev-vdW-DF2": [-6.27, -5.32, -5.13, -4.94], "r²SCAN+rVV10": [-6.48, -5.53, -5.34, -5.15], "optB88-vdW": [-6.56, -5.61, -5.42, -5.23], "RPBE": [-5.19, -4.23, -4.04, -3.86]}, "agreement": "The functionals agree on the sign at 300 °C, where they differ by up to 1.38 eV, or 28% of its mean size."}, "H2": "none"}, "decomposition_in_the_gas": {"method": "Single points in Gaussian bases in our DFT code, on PBE0-D3(BJ) structures, for the single steps that a search with the learned potential OrbMol-v2 found likeliest. Saddles have transition-state theory's rates, and bonds that break without one a ceiling, from rejoining at every collision. The rates are for 10 Pa of the vapour in 100 Pa of N2, and are forward ones alone, so less is lost where the products rejoin. Surfaces, chains and routes of several steps aren't counted, and can be far faster. Against 5 measured rates of silanes' and aluminium alkyls' eliminations at high pressure, the rates were off by a mean factor of 18.1 in ωB97M-V, 19.8 in PBE0-D3(BJ) and 86.0 in r²SCAN-D4. As free-energy barriers, in ωB97M-V, 8 differences between them of over 0.2 eV (0.68 on average) were 29% off, and 100% had the right sign. So ωB97M-V missed our pass mark (tenfold, with differences under 50% off and 85% right in sign). No transition metal's rate was checked, nor the slowing at low pressure. These rates aren't in the simulation.", "Mo(C6H6)2": {"fastest_at_400_°C": "Mo(C6H6)2 → Mo(C6H6) + C6H6", "doubts": ["Some of these results are doubtful; see the notes after them."], "log10 of a ceiling on the calculated channels' forward rate per second at 200, 300 and 400 °C": {"ωB97M-V": [-17.1, -10.8, -6.5], "PBE0-D3(BJ)": [-18.5, -12.0, -7.5], "r²SCAN-D4": [-19.0, -12.4, -7.8], "ωB97M(2)": [-22.4, -15.2, -10.2], "CCSD(T)": [-21.3, -14.3, -9.4]}, "notes_on_the_results": {"doubts": ["ωB97M-V's energy of Mo(C6H6)2 → Mo(C6H6) + C6H6 is 38 kJ/mol below CCSD(T)'s 370 (both electronic), so the main value is unsure."]}}, "O2": {"fastest_at_400_°C": "O2 → 2 O", "log10 of a ceiling on the calculated channels' forward rate per second at 200, 300 and 400 °C": {"ωB97M-V": [-48.3, -38.7, -32.0], "PBE0-D3(BJ)": [-49.1, -39.4, -32.5], "r²SCAN-D4": [-51.4, -41.2, -34.1], "ωB97M(2)": [-47.9, -38.4, -31.7], "CCSD(T)": [-45.8, -36.6, -30.2]}}, "H2": {"fastest_at_400_°C": "H2 → 2 H", "log10 of a ceiling on the calculated channels' forward rate per second at 200, 300 and 400 °C": {"ωB97M-V": [-39.8, -31.6, -25.8], "PBE0-D3(BJ)": [-38.0, -30.1, -24.5], "r²SCAN-D4": [-39.4, -31.3, -25.6], "ωB97M(2)": [-39.8, -31.6, -25.8], "CCSD(T)": [-40.2, -31.9, -26.1]}}}}, "simulated_growth": {"about": "Simulated every 25 °C. Growth is the metal's atoms a nm² in the last cycle, and counts from 0.15. It's unlimited, as in chemical vapour deposition, if it's over 30 or if a dose of the precursor by itself still deposits over a quarter as much after 200 to 1,900 s of it, on the shared steps, which lack any traps or routes that this cycle's add. That deposit may then still be changing, by tenfold or more. What one reactant deposits otherwise is named at about that share, and etching is a net loss of the metal. Such rates assume an endless supply of gas. Self-limited growth needn't be saturated, since the cycle may clear the residues that stop a reactant by itself. A window is where growth is self-limited, the metal's share of the deposit is within 9 at.% of the film's, the precursor doesn't go on depositing with its residues, and no foreign solid is named. One is named only if it's favoured at the end of every dose (in unlimited growth, of the precursor's), among the elements and the incomplete set of compounds, nearly all binary, that were calculated. The face also has to hold over one atom a nm² of each of its foreign elements, even if only in whole ligands, so a solid may be favoured within a window too. Of several, the one that gains most for each of its atoms is named, though another may be more stable. Where the cycles swing, and no solid passes that test in all of them, one that passes it in over half of them is named. All four functionals put every checked deposition from a halide, a carbonyl or RuO4 too far uphill, by about half of its enthalpy's mean size, so a lack of growth, or etching, may be false even where they agree.", "doubt": "The precursor's carbon has no sink in the model's main runs, so any that stays shuts the face, and limits the growth by assumption. A lack of deposition by the precursor alone, or a window's upper end, is therefore no sign that it's stable. In the other limit, if its carbon can also become graphite with no barrier, which may be too easy, the precursor alone first goes on depositing at 250 °C in rev-vdW-DF2. Only bare C atoms and chains become graphite, so any other fragments can jam the face, and delay that by over 100 K. MoO3 leaves as fast as its vapour pressure in the model allows at 625 to 650 °C in rev-vdW-DF2; 300 to 375 °C in RPBE. That rate is an upper bound, and the pressure can be several powers of ten off, so any etching, onset or end of growth there is unsure. At 325 °C in RPBE the cycles don't settle, but swing, and their mean is given. Such swings need the model's uniform layer, and may not be real. Up to 400 °C the film is etched as MoO3 in only some functionals (325 to 400 °C in RPBE), so that may be their error. At 325 °C that gas's vapour pressure is about 1e-17 Pa in rev-vdW-DF2, 1e-21 Pa in r²SCAN+rVV10, 1e-19 Pa in optB88-vdW and 1e-6 Pa in RPBE. Near or below the simulated amounts of O*, DFT's layers rebuild the face or react, so their saturation is unsure, and a real face may go on reacting. Whether rev-vdW-DF2 has a window rests on which adsorbates are assumed to crowd each other.", "rev-vdW-DF2": {"outcomes": {"50 to 225 °C": "no growth of Mo, with solid MoO2 favoured", "250 to 275 °C": "self-limited growth, with solid MoO2 favoured", "300 to 650 °C": "self-limited growth"}, "°C": [100, 150, 200, 250, 300, 350, 400], "Mo in a cycle": [0, 0, 0, 1.5, 1.6, 1.1, 1.1], "Mo from the precursor alone, with no sink for its carbon": [0, 0, 0, 0, 0, 0, 0], "Mo from the precursor alone, if its residues can form solids, and its carbon graphite, with no barrier": [0, 0, 0.11, 0.17, 0.28, 0.41, 0.6], "C left in broken ligands by its first dose": [16, 17, 15, 14, 13, 12, 12], "at_225_°C_where_the_cycles_give_no_growth": {"left_on_each_nm2": {"O*": 24, "MoO(C6H6)*": 2.4, "Mo*": 0.28}}}, "r²SCAN+rVV10": {"outcomes": {"50 to 275 °C": "no growth of Mo, with solid MoO2 favoured", "300 to 325 °C": "self-limited growth, with solid MoO2 favoured", "350 to 650 °C": "self-limited growth"}, "°C": [100, 150, 200, 250, 300, 350, 400], "Mo in a cycle": [0, 0, 0, 0, 1.5, 1.6, 1.1], "Mo from the precursor alone, with no sink for its carbon": [0, 0, 0, 0, 0, 0, 0], "Mo from the precursor alone, if its residues can form solids, and its carbon graphite, with no barrier": [0.01, 0, 0.057, 0.096, 0.16, 0.23, 0.35], "C left in broken ligands by its first dose": [16, 14, 13, 13, 13, 12, 12], "at_275_°C_where_the_cycles_give_no_growth": {"left_on_each_nm2": {"O*": 18, "MoO(C6H6)*": 2.4, "MoO3*": 1.3, "MoO2*": 0.79}}}, "optB88-vdW": {"outcomes": {"50 to 250 °C": "no growth of Mo, with solid MoO2 favoured", "275 to 325 °C": "self-limited growth, with solid MoO2 favoured", "350 to 650 °C": "self-limited growth"}, "°C": [100, 150, 200, 250, 300, 350, 400], "Mo in a cycle": [0, 0, 0, 0, 1.6, 1.7, 1.5], "Mo from the precursor alone, with no sink for its carbon": [0, 0, 0, 0, 0, 0, 0], "Mo from the precursor alone, if its residues can form solids, and its carbon graphite, with no barrier": [0, 0, 0, 1.0, 1.2, 1.4, 1.6], "C left in broken ligands by its first dose": [14, 14, 14, 14, 14, 13, 13], "at_250_°C_where_the_cycles_give_no_growth": {"left_on_each_nm2": {"O*": 15, "MoO3*": 3.0, "MoO(C6H6)*": 2.4, "Mo*": 0.47}}}, "RPBE": {"outcomes": {"50 to 300 °C": "no growth of Mo, with solid Mo4O11 favoured", "325 to 400 °C": "etching, with solid Mo4O11 favoured", "425 to 650 °C": "etching"}, "°C": [100, 150, 200, 250, 300, 350, 400], "Mo in a cycle": [0, 0, 0, 0, -0.11, -2.9, -6.4], "Mo from the precursor alone, with no sink for its carbon": [0, 0, 0, 0, 0, 0, 0], "Mo from the precursor alone, if its residues can form solids, and its carbon graphite, with no barrier": [0, 0, 0, 0, 0, 0, 0], "where_the_layer_swings_from_cycle_to_cycle_so_that_the_last_ones'_mean_is_given": "325 °C", "C left in broken ligands by its first dose": [0, 0, 0, 0, 0, 0, 0], "at_300_°C_where_the_cycles_give_no_growth": {"left_on_each_nm2": {"O*": 11, "MoO3*": 3.3, "Mo*": 1.1}}}, "rev-vdW-DF2, if every adsorbate crowds every other": {"50 to 75 °C": "no growth of Mo, with solid MoO2 favoured", "100 to 425 °C": "no growth of Mo, with solid C favoured", "450 to 500 °C": "no growth of Mo, with solid MoO2 favoured", "525 °C": "self-limited growth", "550 to 600 °C": "self-limited growth, with solid Mo2C favoured", "625 to 650 °C": "self-limited growth"}}, "one_simulated_cycle": {"about": "Cycle 4 of rev-vdW-DF2's simulation at 350 °C, on each nm². Only the largest amounts are given.", "doses": [{"dose": "Mo(C6H6)2", "gases_given_off_less_taken_up": {"H2(g)": 6.4, "Mo(C6H6)2(g)": -1.1, "CO(g)": 1.0, "C6H6(g)": 0.05}, "left_after_its_purge": {"C2*": 5.8, "MoO2*": 3.0, "O*": 1.4, "MoO3*": 1.1, "Mo*": 0.72}}, {"dose": "O2", "gases_given_off_less_taken_up": {"O2(g)": -18, "CO2(g)": 12, "H2(g)": 0.038}, "left_after_its_purge": {"O*": 12, "MoO3*": 3.1, "MoO2*": 0.93, "Mo*": 0.72}}, {"dose": "H2", "gases_given_off_less_taken_up": {"H2(g)": -12, "H2O(g)": 12}, "left_after_its_purge": {"MoO2*": 3.2, "O*": 1.4, "MoO3*": 1.2, "Mo*": 0.72}}]}, "simulated_window_up_to_400_°C": {"rev-vdW-DF2": "300 to 400 °C", "r²SCAN+rVV10": "350 to 400 °C", "optB88-vdW": "350 to 400 °C", "RPBE": "none", "agreement": "The functionals disagree on whether there is one.", "rev-vdW-DF2, if every adsorbate crowds every other": "none", "what the precursor's own deposition leaves of each window if its carbon can also become graphite with no barrier": {"rev-vdW-DF2": "300 °C", "r²SCAN+rVV10": "350 °C", "optB88-vdW": "none"}, "caveat": "Within rev-vdW-DF2's window, a long dose of the precursor by itself favours solid C. It might go on decomposing on that solid, which the model can't show, so a real window may end far lower.", "solids_within_a_cycle": "At 350 °C rev-vdW-DF2 favours solid C after Mo(C6H6)2, by 0.86 eV an atom; and MoO2 after O2, by 1.55 eV an atom. The model keeps such atoms on top, for another dose to remove, so a real film may be less pure, or that solid.", "self-limited growth, without the window's other conditions": {"rev-vdW-DF2": "250 to 400 °C", "r²SCAN+rVV10": "300 to 400 °C", "optB88-vdW": "275 to 400 °C", "RPBE": "none"}}}